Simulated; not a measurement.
{"series": "A molecule breaks one of a surface atom's bonds (the etchant: HF; the proton's relay: none; the atom's end groups: (SH); the atom's bonds to the solid: 3; the kind of bond: one to the solid)", "what_changes": "the surface and its site, and where an atom has unlike bonds the one that breaks", "about": "These values are gathered from the members' own records, and the series may have further members that aren't given here. A pair of members is compared in the methods that have both. The methods disagree on it if two put it in opposite orders, each by more than any stated margin, and it's otherwise too close to tell if one is within that margin. Signs are counted likewise. A percentage is null where the mean size is within the margin. Agreement between methods doesn't show that they're right.", "quantities": [{"quantity": "the barrier from the lowest earlier minimum on the surface to the saddle, in eV", "methods_and_checks": ["Plane-wave PAW DFT on slabs in VASP 6.6.1, with no zero-point terms. A learned potential proposed the structures, r²SCAN+rVV10 converged them, and any other method is a single point on those. Where 17 saddles from the same search were set against experiments, mostly for small molecules on silicon and metals, r²SCAN+rVV10's energy from the gas was off by 0.38 eV on average (70% of their mean size), and too low in 16. Against seven measured activation energies of eliminations from silanes, halodisilanes and germanes in the gas, r²SCAN+rVV10 with zero-point terms was off by 0.18 eV on average (8%), and missed our mark on the changes between like reactions (0.28 eV off, or about 100% of their mean size). On those molecules ωB97M-V (7%) and CCSD(T) (5%) met our marks. The highest step of one atom's removal didn't predict the measured activation energies of eight whole etches of Si and SiO₂, and missed our mark. Three of those, all by halogens or their atoms, had a stage for which no path to a stable product was found, and the other five were off by 0.8 eV on average (about 80%). These checks, and any counts of repeated searches, are from calculations in our DFT code, another code. The quickest 26 of 28 steps that were searched afresh in both codes had the same sort of outcome, though in one a search found only a part of the path. Their r²SCAN+rVV10 barriers and other energies differed by a mean 0.018 eV (under 2%), and by at most 0.05 eV but for two reaction energies (0.13 and 0.28 eV), whose searches probably found different products. The other 2 weren't compared. RPBE has no dispersion term, so can put a state that dispersion binds, as it does a large adsorbed molecule, far too high. The methods' agreement is therefore also counted without it. A value “on a cluster” is a hybrid's on the slab, corrected to the named method on a cluster that is cut from it, and so isn't independent of that hybrid's."], "members": [{"member": "α-cristobalite SiO₂(101) with 4.9 single silanols per nm²; site 1; (*O)₃Si(SH); bond to *O (a back bond)", "note": "Its own record lists a doubt. It counts from an adsorbed form off the path, in which the gas lies 5.1 Å from the nearest of the surface's reacting atoms, and 0.49 eV of it in r²SCAN+rVV10 is only the rise from there to the path's start.", "r²SCAN+rVV10": 1.53, "HSE06-D3(BJ)": 1.61, "rev-vdW-DF2": 1.5, "RPBE": 1.67}, {"member": "β-Si₃N₄(0001) with 6.0 NH₂ and 6.0 NH per nm²; site 1; (*N)₂(*NH)Si(SH); bond to *NH (a back bond)", "note": "Its own record lists a doubt. Its path passes a lower adduct in which the bond stays as a dative one (intermediate 2, 0.52 eV below the product in r²SCAN+rVV10), and like steps that are written as additions stop at that adduct.", "r²SCAN+rVV10": 2.1, "HSE06-D3(BJ)": 2.18, "rev-vdW-DF2": 2.09, "RPBE": 2.29, "ωB97M-V on a cluster": 2.13}], "agreement": {"margin": 0.03, "all methods but RPBE and ωB97M-V on a cluster": {"on_each_member's_sign": {"agree": 2, "disagree": 0}, "on_each_pair's_order": {"agree": 1, "disagree": 0}}, "all methods": {"on_each_member's_sign": {"agree": 2, "disagree": 0}, "on_each_pair's_order": {"agree": 1, "disagree": 0}}, "HSE06-D3(BJ) against r²SCAN+rVV10": {"on_each_member's_sign": {"agree": 2, "disagree": 0}, "on_each_pair's_order": {"agree": 1, "disagree": 0}, "mean_difference": 0.08, "mean_absolute_difference_as_percent_of_the_mean_size": 4.4, "mean_absolute_difference_in_changes_between_members_as_percent_of_their_mean_size": 0.0}, "rev-vdW-DF2 against r²SCAN+rVV10": {"on_each_member's_sign": {"agree": 2, "disagree": 0}, "on_each_pair's_order": {"agree": 1, "disagree": 0}, "mean_difference": -0.02, "mean_absolute_difference_as_percent_of_the_mean_size": 1.1, "mean_absolute_difference_in_changes_between_members_as_percent_of_their_mean_size": 3.5}, "RPBE against r²SCAN+rVV10": {"on_each_member's_sign": {"agree": 2, "disagree": 0}, "on_each_pair's_order": {"agree": 1, "disagree": 0}, "mean_difference": 0.165, "mean_absolute_difference_as_percent_of_the_mean_size": 9.1, "mean_absolute_difference_in_changes_between_members_as_percent_of_their_mean_size": 8.8}}}, {"quantity": "the largest rise on the whole way from the reactants to the products, any desorption included, in eV", "methods_and_checks": ["Plane-wave PAW DFT on slabs in VASP 6.6.1, with no zero-point terms. A learned potential proposed the structures, r²SCAN+rVV10 converged them, and any other method is a single point on those. Where 17 saddles from the same search were set against experiments, mostly for small molecules on silicon and metals, r²SCAN+rVV10's energy from the gas was off by 0.38 eV on average (70% of their mean size), and too low in 16. Against seven measured activation energies of eliminations from silanes, halodisilanes and germanes in the gas, r²SCAN+rVV10 with zero-point terms was off by 0.18 eV on average (8%), and missed our mark on the changes between like reactions (0.28 eV off, or about 100% of their mean size). On those molecules ωB97M-V (7%) and CCSD(T) (5%) met our marks. The highest step of one atom's removal didn't predict the measured activation energies of eight whole etches of Si and SiO₂, and missed our mark. Three of those, all by halogens or their atoms, had a stage for which no path to a stable product was found, and the other five were off by 0.8 eV on average (about 80%). These checks, and any counts of repeated searches, are from calculations in our DFT code, another code. The quickest 26 of 28 steps that were searched afresh in both codes had the same sort of outcome, though in one a search found only a part of the path. Their r²SCAN+rVV10 barriers and other energies differed by a mean 0.018 eV (under 2%), and by at most 0.05 eV but for two reaction energies (0.13 and 0.28 eV), whose searches probably found different products. The other 2 weren't compared. RPBE has no dispersion term, so can put a state that dispersion binds, as it does a large adsorbed molecule, far too high. The methods' agreement is therefore also counted without it. A value “on a cluster” is a hybrid's on the slab, corrected to the named method on a cluster that is cut from it, and so isn't independent of that hybrid's."], "members": [{"member": "α-cristobalite SiO₂(101) with 4.9 single silanols per nm²; site 1; (*O)₃Si(SH); bond to *O (a back bond)", "note": "Its own record lists a doubt. It counts from an adsorbed form off the path, in which the gas lies 5.1 Å from the nearest of the surface's reacting atoms, and 0.49 eV of it in r²SCAN+rVV10 is only the rise from there to the path's start.", "r²SCAN+rVV10": 1.53, "HSE06-D3(BJ)": 1.61, "rev-vdW-DF2": 1.5, "RPBE": 1.67}, {"member": "β-Si₃N₄(0001) with 6.0 NH₂ and 6.0 NH per nm²; site 1; (*N)₂(*NH)Si(SH); bond to *NH (a back bond)", "note": "Its own record lists a doubt. Its path passes a lower adduct in which the bond stays as a dative one (intermediate 2, 0.52 eV below the product in r²SCAN+rVV10), and like steps that are written as additions stop at that adduct.", "r²SCAN+rVV10": 2.1, "HSE06-D3(BJ)": 2.18, "rev-vdW-DF2": 2.09, "RPBE": 2.29, "ωB97M-V on a cluster": 2.13}], "agreement": {"margin": 0.03, "all methods but RPBE and ωB97M-V on a cluster": {"on_each_member's_sign": {"agree": 2, "disagree": 0}, "on_each_pair's_order": {"agree": 1, "disagree": 0}}, "all methods": {"on_each_member's_sign": {"agree": 2, "disagree": 0}, "on_each_pair's_order": {"agree": 1, "disagree": 0}}, "HSE06-D3(BJ) against r²SCAN+rVV10": {"on_each_member's_sign": {"agree": 2, "disagree": 0}, "on_each_pair's_order": {"agree": 1, "disagree": 0}, "mean_difference": 0.08, "mean_absolute_difference_as_percent_of_the_mean_size": 4.4, "mean_absolute_difference_in_changes_between_members_as_percent_of_their_mean_size": 0.0}, "rev-vdW-DF2 against r²SCAN+rVV10": {"on_each_member's_sign": {"agree": 2, "disagree": 0}, "on_each_pair's_order": {"agree": 1, "disagree": 0}, "mean_difference": -0.02, "mean_absolute_difference_as_percent_of_the_mean_size": 1.1, "mean_absolute_difference_in_changes_between_members_as_percent_of_their_mean_size": 3.5}, "RPBE against r²SCAN+rVV10": {"on_each_member's_sign": {"agree": 2, "disagree": 0}, "on_each_pair's_order": {"agree": 1, "disagree": 0}, "mean_difference": 0.165, "mean_absolute_difference_as_percent_of_the_mean_size": 9.1, "mean_absolute_difference_in_changes_between_members_as_percent_of_their_mean_size": 8.8}}}, {"quantity": "the saddle's energy from the gas, in eV", "methods_and_checks": ["Plane-wave PAW DFT on slabs in VASP 6.6.1, with no zero-point terms. A learned potential proposed the structures, r²SCAN+rVV10 converged them, and any other method is a single point on those. Where 17 saddles from the same search were set against experiments, mostly for small molecules on silicon and metals, r²SCAN+rVV10's energy from the gas was off by 0.38 eV on average (70% of their mean size), and too low in 16. Against seven measured activation energies of eliminations from silanes, halodisilanes and germanes in the gas, r²SCAN+rVV10 with zero-point terms was off by 0.18 eV on average (8%), and missed our mark on the changes between like reactions (0.28 eV off, or about 100% of their mean size). On those molecules ωB97M-V (7%) and CCSD(T) (5%) met our marks. The highest step of one atom's removal didn't predict the measured activation energies of eight whole etches of Si and SiO₂, and missed our mark. Three of those, all by halogens or their atoms, had a stage for which no path to a stable product was found, and the other five were off by 0.8 eV on average (about 80%). These checks, and any counts of repeated searches, are from calculations in our DFT code, another code. The quickest 26 of 28 steps that were searched afresh in both codes had the same sort of outcome, though in one a search found only a part of the path. Their r²SCAN+rVV10 barriers and other energies differed by a mean 0.018 eV (under 2%), and by at most 0.05 eV but for two reaction energies (0.13 and 0.28 eV), whose searches probably found different products. The other 2 weren't compared. RPBE has no dispersion term, so can put a state that dispersion binds, as it does a large adsorbed molecule, far too high. The methods' agreement is therefore also counted without it. A value “on a cluster” is a hybrid's on the slab, corrected to the named method on a cluster that is cut from it, and so isn't independent of that hybrid's."], "members": [{"member": "α-cristobalite SiO₂(101) with 4.9 single silanols per nm²; site 1; (*O)₃Si(SH); bond to *O (a back bond)", "note": "Its own record lists a doubt.", "r²SCAN+rVV10": 0.76, "CCSD(T) on a cluster": 1.01, "HSE06-D3(BJ)": 0.88, "rev-vdW-DF2": 0.8, "RPBE": 1.23, "ωB97M-V on a cluster": 0.88}, {"member": "β-Si₃N₄(0001) with 6.0 NH₂ and 6.0 NH per nm²; site 1; (*N)₂(*NH)Si(SH); bond to *NH (a back bond)", "note": "Its own record lists a doubt. Its path passes a lower adduct in which the bond stays as a dative one (intermediate 2, 0.52 eV below the product in r²SCAN+rVV10), and like steps that are written as additions stop at that adduct.", "r²SCAN+rVV10": 1.35, "HSE06-D3(BJ)": 1.5, "rev-vdW-DF2": 1.4, "RPBE": 1.89, "ωB97M-V on a cluster": 1.44}], "agreement": {"margin": 0.03, "all methods but CCSD(T) on a cluster and RPBE and ωB97M-V on a cluster": {"on_each_member's_sign": {"agree": 2, "disagree": 0}, "on_each_pair's_order": {"agree": 1, "disagree": 0}}, "all methods": {"on_each_member's_sign": {"agree": 2, "disagree": 0}, "on_each_pair's_order": {"agree": 1, "disagree": 0}}, "HSE06-D3(BJ) against r²SCAN+rVV10": {"on_each_member's_sign": {"agree": 2, "disagree": 0}, "on_each_pair's_order": {"agree": 1, "disagree": 0}, "mean_difference": 0.135, "mean_absolute_difference_as_percent_of_the_mean_size": 12.8, "mean_absolute_difference_in_changes_between_members_as_percent_of_their_mean_size": 5.1}, "rev-vdW-DF2 against r²SCAN+rVV10": {"on_each_member's_sign": {"agree": 2, "disagree": 0}, "on_each_pair's_order": {"agree": 1, "disagree": 0}, "mean_difference": 0.045, "mean_absolute_difference_as_percent_of_the_mean_size": 4.3, "mean_absolute_difference_in_changes_between_members_as_percent_of_their_mean_size": 1.7}, "RPBE against r²SCAN+rVV10": {"on_each_member's_sign": {"agree": 2, "disagree": 0}, "on_each_pair's_order": {"agree": 1, "disagree": 0}, "mean_difference": 0.505, "mean_absolute_difference_as_percent_of_the_mean_size": 47.9, "mean_absolute_difference_in_changes_between_members_as_percent_of_their_mean_size": 11.9}, "ωB97M-V on a cluster against r²SCAN+rVV10": {"on_each_member's_sign": {"agree": 2, "disagree": 0}, "on_each_pair's_order": {"agree": 1, "disagree": 0}, "mean_difference": 0.105, "mean_absolute_difference_as_percent_of_the_mean_size": 10.0, "mean_absolute_difference_in_changes_between_members_as_percent_of_their_mean_size": 5.1}}}, {"quantity": "the adsorption energy, in eV", "methods_and_checks": ["Plane-wave PAW DFT on slabs in VASP 6.6.1, with no zero-point terms. A learned potential proposed the structures, r²SCAN+rVV10 converged them, and any other method is a single point on those. Where 17 saddles from the same search were set against experiments, mostly for small molecules on silicon and metals, r²SCAN+rVV10's energy from the gas was off by 0.38 eV on average (70% of their mean size), and too low in 16. Against seven measured activation energies of eliminations from silanes, halodisilanes and germanes in the gas, r²SCAN+rVV10 with zero-point terms was off by 0.18 eV on average (8%), and missed our mark on the changes between like reactions (0.28 eV off, or about 100% of their mean size). On those molecules ωB97M-V (7%) and CCSD(T) (5%) met our marks. The highest step of one atom's removal didn't predict the measured activation energies of eight whole etches of Si and SiO₂, and missed our mark. Three of those, all by halogens or their atoms, had a stage for which no path to a stable product was found, and the other five were off by 0.8 eV on average (about 80%). These checks, and any counts of repeated searches, are from calculations in our DFT code, another code. The quickest 26 of 28 steps that were searched afresh in both codes had the same sort of outcome, though in one a search found only a part of the path. Their r²SCAN+rVV10 barriers and other energies differed by a mean 0.018 eV (under 2%), and by at most 0.05 eV but for two reaction energies (0.13 and 0.28 eV), whose searches probably found different products. The other 2 weren't compared. RPBE has no dispersion term, so can put a state that dispersion binds, as it does a large adsorbed molecule, far too high. The methods' agreement is therefore also counted without it. A value “on a cluster” is a hybrid's on the slab, corrected to the named method on a cluster that is cut from it, and so isn't independent of that hybrid's."], "members": [{"member": "α-cristobalite SiO₂(101) with 4.9 single silanols per nm²; site 1; (*O)₃Si(SH); bond to *O (a back bond)", "note": "Its own record lists a doubt.", "r²SCAN+rVV10": -0.77, "HSE06-D3(BJ)": -0.72, "rev-vdW-DF2": -0.7, "RPBE": -0.45}, {"member": "β-Si₃N₄(0001) with 6.0 NH₂ and 6.0 NH per nm²; site 1; (*N)₂(*NH)Si(SH); bond to *NH (a back bond)", "note": "Its own record lists a doubt. Its path passes a lower adduct in which the bond stays as a dative one (intermediate 2, 0.52 eV below the product in r²SCAN+rVV10), and like steps that are written as additions stop at that adduct.", "r²SCAN+rVV10": -0.74, "HSE06-D3(BJ)": -0.68, "rev-vdW-DF2": -0.69, "RPBE": -0.4, "ωB97M-V on a cluster": -0.69}], "agreement": {"margin": 0.03, "all methods but RPBE and ωB97M-V on a cluster": {"on_each_member's_sign": {"agree": 2, "disagree": 0}, "on_each_pair's_order": {"agree": 0, "disagree": 0, "too_close_to_tell": 1}}, "all methods": {"on_each_member's_sign": {"agree": 2, "disagree": 0}, "on_each_pair's_order": {"agree": 0, "disagree": 0, "too_close_to_tell": 1}}, "HSE06-D3(BJ) against r²SCAN+rVV10": {"on_each_member's_sign": {"agree": 2, "disagree": 0}, "on_each_pair's_order": {"agree": 0, "disagree": 0, "too_close_to_tell": 1}, "mean_difference": 0.055, "mean_absolute_difference_as_percent_of_the_mean_size": 7.3, "mean_absolute_difference_in_changes_between_members_as_percent_of_their_mean_size": 33.3}, "rev-vdW-DF2 against r²SCAN+rVV10": {"on_each_member's_sign": {"agree": 2, "disagree": 0}, "on_each_pair's_order": {"agree": 0, "disagree": 0, "too_close_to_tell": 1}, "mean_difference": 0.06, "mean_absolute_difference_as_percent_of_the_mean_size": 7.9, "mean_absolute_difference_in_changes_between_members_as_percent_of_their_mean_size": 66.7}, "RPBE against r²SCAN+rVV10": {"on_each_member's_sign": {"agree": 2, "disagree": 0}, "on_each_pair's_order": {"agree": 0, "disagree": 0, "too_close_to_tell": 1}, "mean_difference": 0.33, "mean_absolute_difference_as_percent_of_the_mean_size": 43.7, "mean_absolute_difference_in_changes_between_members_as_percent_of_their_mean_size": 66.7}}}, {"quantity": "the reaction energy, in eV", "methods_and_checks": ["Plane-wave PAW DFT on slabs in VASP 6.6.1, with no zero-point terms. A learned potential proposed the structures, r²SCAN+rVV10 converged them, and any other method is a single point on those. Where 17 saddles from the same search were set against experiments, mostly for small molecules on silicon and metals, r²SCAN+rVV10's energy from the gas was off by 0.38 eV on average (70% of their mean size), and too low in 16. Against seven measured activation energies of eliminations from silanes, halodisilanes and germanes in the gas, r²SCAN+rVV10 with zero-point terms was off by 0.18 eV on average (8%), and missed our mark on the changes between like reactions (0.28 eV off, or about 100% of their mean size). On those molecules ωB97M-V (7%) and CCSD(T) (5%) met our marks. The highest step of one atom's removal didn't predict the measured activation energies of eight whole etches of Si and SiO₂, and missed our mark. Three of those, all by halogens or their atoms, had a stage for which no path to a stable product was found, and the other five were off by 0.8 eV on average (about 80%). These checks, and any counts of repeated searches, are from calculations in our DFT code, another code. The quickest 26 of 28 steps that were searched afresh in both codes had the same sort of outcome, though in one a search found only a part of the path. Their r²SCAN+rVV10 barriers and other energies differed by a mean 0.018 eV (under 2%), and by at most 0.05 eV but for two reaction energies (0.13 and 0.28 eV), whose searches probably found different products. The other 2 weren't compared. RPBE has no dispersion term, so can put a state that dispersion binds, as it does a large adsorbed molecule, far too high. The methods' agreement is therefore also counted without it. A value “on a cluster” is a hybrid's on the slab, corrected to the named method on a cluster that is cut from it, and so isn't independent of that hybrid's."], "members": [{"member": "α-cristobalite SiO₂(101) with 4.9 single silanols per nm²; site 1; (*O)₃Si(SH); bond to *O (a back bond)", "note": "Its own record lists a doubt. It's to the lowest product found, which is at another bond or site than the path. The path's own is +0.49 eV in r²SCAN+rVV10.", "r²SCAN+rVV10": -0.44, "HSE06-D3(BJ)": -0.3, "rev-vdW-DF2": -0.32, "RPBE": -0.1}, {"member": "β-Si₃N₄(0001) with 6.0 NH₂ and 6.0 NH per nm²; site 1; (*N)₂(*NH)Si(SH); bond to *NH (a back bond)", "note": "Its own record lists a doubt. Its path passes a lower adduct in which the bond stays as a dative one (intermediate 2, 0.52 eV below the product in r²SCAN+rVV10), and like steps that are written as additions stop at that adduct. It's to the lowest product found. The path's own is +1.31 eV in r²SCAN+rVV10. The lowest product also has Si85–N100 formed, which its energy includes.", "r²SCAN+rVV10": 1.2, "HSE06-D3(BJ)": 1.34, "rev-vdW-DF2": 1.24, "RPBE": 1.69}], "agreement": {"margin": 0.03, "all methods but RPBE": {"on_each_member's_sign": {"agree": 2, "disagree": 0}, "on_each_pair's_order": {"agree": 1, "disagree": 0}}, "all methods": {"on_each_member's_sign": {"agree": 2, "disagree": 0}, "on_each_pair's_order": {"agree": 1, "disagree": 0}}, "HSE06-D3(BJ) against r²SCAN+rVV10": {"on_each_member's_sign": {"agree": 2, "disagree": 0}, "on_each_pair's_order": {"agree": 1, "disagree": 0}, "mean_difference": 0.14, "mean_absolute_difference_as_percent_of_the_mean_size": 17.1, "mean_absolute_difference_in_changes_between_members_as_percent_of_their_mean_size": 0.0}, "rev-vdW-DF2 against r²SCAN+rVV10": {"on_each_member's_sign": {"agree": 2, "disagree": 0}, "on_each_pair's_order": {"agree": 1, "disagree": 0}, "mean_difference": 0.08, "mean_absolute_difference_as_percent_of_the_mean_size": 9.8, "mean_absolute_difference_in_changes_between_members_as_percent_of_their_mean_size": 4.9}, "RPBE against r²SCAN+rVV10": {"on_each_member's_sign": {"agree": 2, "disagree": 0}, "on_each_pair's_order": {"agree": 1, "disagree": 0}, "mean_difference": 0.415, "mean_absolute_difference_as_percent_of_the_mean_size": 50.6, "mean_absolute_difference_in_changes_between_members_as_percent_of_their_mean_size": 9.1}}}]}